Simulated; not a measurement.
{"formula": "Cu2ZnSnSe4", "space_group": "I-42m", "property": "the optical frequencies, with the atoms that move in each", "method": {"name": "lattice dynamics at Γ, starting from the crystal as relaxed in r²SCAN", "program": "our DFT code", "run_in": "r²SCAN", "as_run": ["Our DFT code calculated the vibrations at Γ by perturbation theory in r²SCAN, for the relaxed crystal."], "in_general": "The harmonic frequencies at the zone centre of the primitive cell are calculated in the ground state's own method and magnetic order, for a metal or an insulator. They leave out the longitudinal shift, anharmonicity and the rest of the zone, so they can't show that a crystal is stable. Against 15 or more crystals' measurements, r²SCAN's and HSE06's highest frequency was typically 2 or 3% off, more if soft. Our DFT code gives the force constants, or VASP the forces on displaced atoms, from which our own scripts take them. The scripts impose the crystal's symmetry and the acoustic sum rule, and find the modes."}, "notes": ["Our DFT code calculated the vibrations at Γ by perturbation theory in r²SCAN, for the relaxed crystal."], "values": {"lowest_optical_vibration_at_Γ_in_cm⁻¹": 59, "highest_vibration_at_Γ_without_the_longitudinal_shift_in_cm⁻¹": 228}, "structure": {"cell": {"a": 5.689, "c": 11.422}, "sites": [["Cu", "4d", 0, 0.5, 0.25], ["Zn", "2a", 0, 0, 0], ["Sn", "2b", 0, 0, 0.5], ["Se", "8i", 0.2411, 0.2411, 0.1342]], "relaxed_in": "r²SCAN", "starting_structure": "a calculated one from the Materials Project"}, "notes_on_the_results": {"notes": ["Optical vibrations at Γ in cm⁻¹, each with the element that has the largest share of its kinetic energy: 59 (×2, 36% Se), 67 (74% Cu), 80 (34% Sn), 86 (×2, 35% Se), 145 (79% Cu), 150 (×2, 59% Cu), 173 (100% Se), 176 (100% Se), 180 (×2, 50% Se), 187 (100% Se), 194 (×2, 63% Se), 201 (74% Se), 216 (×2, 60% Se), 217 (49% Se), 228 (57% Se).", "Each element's frequency in cm⁻¹, if one of its atoms moved in every primitive cell, all in step, with the other atoms held, as a root mean square over sites and directions: Cu 129, Zn 150, Sn 153 and Se 166. The root mean square of all the frequencies at Γ, with the three acoustic ones as zero, is 154 cm⁻¹."], "on_the_method": {"caveats": ["This is the stannite ordering. Neutron studies find the kesterite ordering, with Cu and Zn partly mixed."]}}, "run_times": {"this_calculation": ["Our DFT code, r²SCAN DFPT Γ-point phonons with their ground state (8 atoms, 432 k-points): 8.4 min on 16 vCPUs (AMD EPYC)."]}}